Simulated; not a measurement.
{"formula": "MgO", "crystal": "MgO", "space_group": "Fm-3m", "property": "how much a point defect lowers the lattice thermal conductivity", "of": {"defect": "Cu between the atoms", "charge": 1, "unpaired_electrons": 0, "masses_amu": {"Cu": 63.5}, "1e20_per_cm3_as_percent_of_the_atoms": 0.092}, "series": ["Defects between the atoms in MgO, at a charge of +1, as scatterers of heat", "Cu between the atoms in MgO, at each charge, as a scatterer of heat", "Cu between the atoms in different crystals, at a charge of +1, as a scatterer of heat"], "method": {"programs": "VASP 6.6.1 for the forces, phono3py 4.13 for three-phonon scattering and the Boltzmann equation, FourPhonon 1.3 for four-phonon scattering, and our own scripts for the sum over the three lowest branches, isotope scattering (by Tamura's formula), relaxations, force constants and T-matrix", "steps": ["The defect's spin and starting structure were taken from a separate search of ours in VASP, among several structures.", "It was relaxed in r²SCAN in supercells of 64 and 216 sites, and from r²SCAN's structure in HSE06 and in PBEsol in 64, each at that method's own lattice constants, in a uniform background charge. Since one k-point can distort a defect in the small supercell, r²SCAN relaxed it there with 4 symmetric ones, and the force that one alone then leaves was taken out of the other two methods' relaxations. Its distances and stretching constants are given for the large supercell in r²SCAN, and for the small one in the other two.", "In each of those, force constants were calculated for the guest and its first neighbours, and for any far-moved or spin-bearing atoms and their neighbours, by moves of ±0.02 Å, with symmetry used for equivalent atoms. HSE06 and PBEsol take the change from the small supercell to the large one from r²SCAN. Further out, to about 8 Å, the change in the force constants comes from the defect's strain and the pure crystal's third-order constants.", "Each phonon's rate of scattering is the T-matrix's, which holds to all orders for one defect in an endless crystal (after Mingo and others, 2010). It's averaged over the defect's orientations, multiplied by the concentration, and added to the phonon's other rates. A rate that is given for a frequency is a weighted mean over the phonons within about 12% of it, each scaled to it as the fourth power (or within about 20% and as the square, for the pure crystal's). So near a sharp resonance it can be far from the rate at that very frequency. Mass and bonds interfere, so their separate parts don't add up to the whole. A resonance here is a frequency at which one scattering channel's phase shift rises through an odd multiple of π/2, where that channel scatters as strongly as it can. It may be sharp or very broad, and is counted only if the shift goes on by at least 0.1π before it falls back. The shifts are found with the crystal's spectrum smoothed over about 0.2% of its highest frequency, so a resonance that needs a sharper feature of that spectrum, such as a flat band's edge, isn't counted. In 200 tests on coarser grids of frequencies and wavevectors, 96% gave the same result within 3%. In the others the lowest resonance moved by up to 60%, or was found on only one grid.", "The pure crystal was relaxed in each method, at 0 K and with no thermal expansion. HSE06's was relaxed in r²SCAN with the hybrid's change in the forces and stress added, as found in a supercell of 64 atoms.", "Its harmonic force constants come from moving each atom by ±0.02 Å, in r²SCAN in a supercell of 216 atoms. HSE06's and PBEsol's are those, plus the method's own difference from r²SCAN in 64 atoms. Each supercell has one k-point, away from Γ, and a cutoff of 420 eV. The dipoles' long-range part has VASP's Born charges in PBEsol, and the electronic permittivity in r²SCAN from our DFT code. It's multiplied by 1.01 in HSE06 and 0.92 in PBEsol, as fitted to their distant force constants.", "Its third- and fourth-order constants were fitted to the forces in small, randomly shaken supercells, in r²SCAN and in PBEsol. HSE06 has no fit of its own. It takes r²SCAN's, with the third order multiplied by 0.98, the ratio of the two methods' cubic forces in one shaken supercell.", "The conductivity is the lattice's alone, with three-phonon, four-phonon and natural isotope scattering, and is a mean over directions unless one is named. Relaxation times were summed over a mesh of 29,791 wavevectors, except in the three lowest branches, which our own script summed over 6,000 distinct ones that crowd towards Γ. There the three- and four-phonon rates are interpolated, with the three-phonon ones near Γ calculated on meshes two and four times as fine. For longer waves than were calculated, both are taken to fall as the square of the frequency. What the full solution of the Boltzmann equation adds to the relaxation times' result was taken from a mesh of 9,261 wavevectors, and the tunnelling between branches was added."], "known_error": "This method missed our pass mark against measurements at 300 K. For 11 impurities that give few free carriers, r²SCAN's added thermal resistivity is typically off by a factor of 1.6, either way, where the mark was 1.5. The worst three are off by 2.5 to 3, and the conductivity itself typically by 22%. Of 21 pairs of their samples that differ clearly, 15 are in the right order. A twelfth impurity gave no result. No oxide or interstitial is in that check. It's much worse for dopants that give free carriers. For five in Si, 3C-SiC and GaN, the measured added resistivity is typically four times r²SCAN's, and can be far more, probably because the carriers' own scattering is left out. So these values aren't those of a crystal with that many free carriers. The change in the force constants is cut off beyond the nearest atoms, in every method alike. Against r²SCAN's own forces for a frozen sound wave, on ten dopants, that put the bonds' part of the scattering off by about 10% in the middle of the acoustic band, and by a typical factor of 1.5 (2.7 at worst) at the lowest frequencies tested, either way. Against published calculations of 12 defects, r²SCAN's added resistivity is within 40% for nine. For three shallow dopants it's about two to four times smaller than theirs, which we haven't explained."}, "results": {"r²SCAN": {"mean_conductivity_at_300_K_without_free_carriers_W_per_m_K": {"pure": 50.4, "1e17 per cm³": 50.3, "1e18 per cm³": 49.7, "1e19 per cm³": 45.4, "1e20 per cm³": 29.1, "1e21 per cm³": 8.53}, "defects_per_cm3_that_lower_it_by": {"a tenth": 1e+19, "half": 1.4e+20}, "with_1e20_defects_per_cm3": {"fall_at_300_K_percent": 42, "added_thermal_resistivity_at_300_K_m_K_per_kW": 15, "conductivity_at_300_K_with_part_of_the_scattering_W_per_m_K": {"the change of the bonds alone, as if the guest had no mass": 29.4}, "other_conductivities_W_per_m_K": {"at 200 K": {"pure": 81.8, "with_defects": 35.7}, "at 400 K": {"pure": 36.0, "with_defects": 23.8}, "at 600 K": {"pure": 22.3, "with_defects": 16.9}, "with boundaries that limit free paths to 20 nm, at 300 K": {"pure": 19.7, "with_defects": 14.5}, "with boundaries that limit free paths to 100 nm, at 300 K": {"pure": 32.9, "with_defects": 21.2}, "with boundaries that limit free paths to 1000 nm, at 300 K": {"pure": 44.2, "with_defects": 25.9}}, "below_which_half_of_the_heat_is_carried_by_relaxation_times_at_300_K": {"frequency_THz": {"pure": 6.9}, "free_path_nm": {"pure": 33}}, "mean_scattering_rates_of_phonons_at_300_K_per_ns": {"2 THz": {"in_the_pure_crystal": 55}, "3 THz": {"in_the_pure_crystal": 140}, "6 THz": {"in_the_pure_crystal": 330}, "8 THz": {"in_the_pure_crystal": 370}}}, "the_guest's_neighbours": [{"to": "4 O", "distance_Å": 1.95, "stretching_constant_eV_per_Å2": 8.1}, {"to": "4 Mg", "distance_Å": 2.18, "stretching_constant_eV_per_Å2": 9.1}], "principal_stiffnesses_against_moving_that_atom_alone_eV_per_Å2": {"Cu": [15.5, 15.5, 15.5]}}, "HSE06": {"mean_conductivity_at_300_K_without_free_carriers_W_per_m_K": {"pure": 51.2, "1e17 per cm³": 51.1, "1e18 per cm³": 50.4, "1e19 per cm³": 45.8, "1e20 per cm³": 28.9, "1e21 per cm³": 8.4}, "defects_per_cm3_that_lower_it_by": {"a tenth": 9.2e+18, "half": 1.4e+20}, "with_1e20_defects_per_cm3": {"fall_at_300_K_percent": 44, "added_thermal_resistivity_at_300_K_m_K_per_kW": 15, "conductivity_at_300_K_with_part_of_the_scattering_W_per_m_K": {"the change of the bonds alone, as if the guest had no mass": 29.2}, "other_conductivities_W_per_m_K": {"at 200 K": {"pure": 83.3, "with_defects": 35.4}, "at 400 K": {"pure": 36.7, "with_defects": 23.8}, "at 600 K": {"pure": 22.6, "with_defects": 16.9}, "with boundaries that limit free paths to 20 nm, at 300 K": {"pure": 19.8, "with_defects": 14.4}, "with boundaries that limit free paths to 100 nm, at 300 K": {"pure": 33.2, "with_defects": 21.0}, "with boundaries that limit free paths to 1000 nm, at 300 K": {"pure": 44.8, "with_defects": 25.7}}, "below_which_half_of_the_heat_is_carried_by_relaxation_times_at_300_K": {"frequency_THz": {"pure": 6.8}, "free_path_nm": {"pure": 34}}, "mean_scattering_rates_of_phonons_at_300_K_per_ns": {"2 THz": {"in_the_pure_crystal": 53}, "3 THz": {"in_the_pure_crystal": 130}, "6 THz": {"in_the_pure_crystal": 330}, "8 THz": {"in_the_pure_crystal": 370}}}, "lowest_resonance": {"frequency_THz": 1.6}, "the_guest's_neighbours": [{"to": "4 O", "distance_Å": 1.94, "stretching_constant_eV_per_Å2": 8.5}, {"to": "4 Mg", "distance_Å": 2.18, "stretching_constant_eV_per_Å2": 9.3}], "principal_stiffnesses_against_moving_that_atom_alone_eV_per_Å2": {"Cu": [15.8, 15.8, 15.8]}}, "PBEsol": {"mean_conductivity_at_300_K_without_free_carriers_W_per_m_K": {"pure": 50.5, "1e17 per cm³": 50.5, "1e18 per cm³": 49.8, "1e19 per cm³": 45.4, "1e20 per cm³": 28.4, "1e21 per cm³": 8.07}, "defects_per_cm3_that_lower_it_by": {"a tenth": 9.7e+18, "half": 1.3e+20}, "with_1e20_defects_per_cm3": {"fall_at_300_K_percent": 44, "added_thermal_resistivity_at_300_K_m_K_per_kW": 15, "conductivity_at_300_K_with_part_of_the_scattering_W_per_m_K": {"the change of the bonds alone, as if the guest had no mass": 28.7}, "other_conductivities_W_per_m_K": {"at 200 K": {"pure": 81.1, "with_defects": 34.4}, "at 400 K": {"pure": 36.2, "with_defects": 23.4}, "at 600 K": {"pure": 22.3, "with_defects": 16.7}, "with boundaries that limit free paths to 20 nm, at 300 K": {"pure": 20.0, "with_defects": 14.5}, "with boundaries that limit free paths to 100 nm, at 300 K": {"pure": 33.5, "with_defects": 21.0}, "with boundaries that limit free paths to 1000 nm, at 300 K": {"pure": 44.8, "with_defects": 25.5}}, "below_which_half_of_the_heat_is_carried_by_relaxation_times_at_300_K": {"frequency_THz": {"pure": 6.9}, "free_path_nm": {"pure": 30}}, "mean_scattering_rates_of_phonons_at_300_K_per_ns": {"2 THz": {"in_the_pure_crystal": 55}, "3 THz": {"in_the_pure_crystal": 150}, "8 THz": {"in_the_pure_crystal": 350}, "12 THz": {"in_the_pure_crystal": 550}}}, "the_guest's_neighbours": [{"to": "4 O", "distance_Å": 1.95, "stretching_constant_eV_per_Å2": 7.8}, {"to": "4 Mg", "distance_Å": 2.18, "stretching_constant_eV_per_Å2": 9.3}], "principal_stiffnesses_against_moving_that_atom_alone_eV_per_Å2": {"Cu": [14.8, 14.8, 14.8]}}}, "structure": {"host": {"cell_in_Å": {"r²SCAN": {"a": 4.193}, "HSE06": {"a": 4.197}, "PBEsol": {"a": 4.208}}, "sites_in_r²SCAN": [["Mg", "4a", 0.0, 0.0, 0.0], ["O", "4b", 0.5, 0.5, 0.5]], "starting_structure": "a measured one from the Crystallography Open Database"}, "the_guest's_place_in_r²SCAN_as_fractions_of_the_cell": [0.25, 0.25, 0.749], "nearby_atoms_in_r²SCAN_in_Å_from_the_guest_with_x_along_a_and_y_in_the_plane_of_a_and_b": [["Cu", 0.0, 0.0, 0.0], ["O", -1.13, 1.12, 1.13], ["O", 1.12, -1.13, 1.13], ["O", -1.13, -1.13, -1.12], ["O", 1.13, 1.13, -1.12], ["Mg", 1.26, 1.26, 1.26], ["Mg", -1.26, 1.26, -1.26], ["Mg", 1.26, -1.26, -1.26], ["Mg", -1.26, -1.26, 1.26]]}, "notes": {"on all the methods": ["These values are for this defect alone, spread at random, with no clusters or precipitates. The higher concentrations may be far more than the crystal can dissolve.", "A charged defect comes with free carriers or with other defects that balance its charge, and their own scattering is left out, as is any heat that carriers conduct. For a shallow dopant, the free carriers can scatter more than the dopant does.", "The charge's pull on the ions is included only within the supercell. In 16 tests in r²SCAN, carrying it on to 11 Å by Coulomb's law typically raised the added resistivity by about 10% (from −4 to +21%), so it's probably a little low here, unless other charges screen that pull. The rates at the lowest frequencies typically rose by half, and at most nearly threefold, while some others fell. In 56 more tests it moved the lowest resonance by over 10% in about a tenth, and at most by a factor of two.", "Spin–orbit coupling is left out.", "In r²SCAN, the added resistivity at 1e20 per cm³ changes by 0.24% without the finest mesh of wavevectors, by relaxation times.", "The pure crystal's own force constants and scattering rates were calculated once beforehand, in 138 core-hours, which the runs below leave out.", "VASP prints its BRMIX warning once in a charged cell's first, rough run, since that starts from neutral atoms' density. That one is harmless."], "on r²SCAN": ["Harmonic force constants describe that poorly, so these values are rough."], "on HSE06": ["Harmonic force constants describe that poorly, so these values are rough."], "on PBEsol": ["Harmonic force constants describe that poorly, so these values are rough."]}, "run_times": ["r²SCAN relaxation in VASP, 3 runs (65 to 217 atoms): 115 to 1,700 s each on 32 vCPUs (AMD EPYC).", "r²SCAN relaxation in VASP (65 atoms): 124 s on 16 vCPUs (AMD EPYC).", "r²SCAN force constants in VASP (65 atoms): 935 s on 16 vCPUs (AMD EPYC).", "the change in the force constants, and the supercell's stability, 4 runs: 2 to 3 s each on 4 vCPUs (AMD EPYC).", "r²SCAN force constants in VASP, 2 runs (217 atoms): 2,860 to 3,299 s each on 32 vCPUs (AMD EPYC).", "the T-matrix, and the Boltzmann equation in phono3py, 3 runs: 328 to 916 s each on 16 vCPUs (AMD EPYC, Intel Xeon).", "the scattering's phase shifts, for any resonances, 3 runs: 78 to 90 s each on 16 vCPUs (AMD EPYC, Intel Xeon).", "HSE06 relaxation in VASP (65 atoms): 203 s on 16 vCPUs (AMD EPYC).", "HSE06 force constants in VASP (65 atoms): 2,097 s on 16 vCPUs (Intel Xeon).", "PBEsol relaxation in VASP (65 atoms): 60 s on 16 vCPUs (AMD EPYC).", "PBEsol force constants in VASP (65 atoms): 296 s on 16 vCPUs (AMD EPYC)."]}